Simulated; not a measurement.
{"formula": "Pd4Cu3Sb2", "space_group": "C2/m", "property": "optical response and colour of a metal", "method": {"name": "r²SCAN", "program": "dft", "known_error": "In our tests on 21 metals, its reflectance near 633 nm missed the measured one by 4 percentage points in the median, but by 19 to 28 in copper, TiN and AuAl₂, and in an earlier test by 38 in VN."}, "notes": ["The spectrum is that of independent particles, without local fields or spin–orbit coupling. The free electrons' damping isn't calculated, but taken as 0.1 eV. The transitions between bands are smeared by 0.1 eV, and their lifetimes, which would smooth peaks and dips, are left out.", "A reflectance is a flat surface's at normal incidence, and the colour is that of its mirror reflection in daylight. They and ε are means over polarisations. The film is free-standing and has that mean ε, and the sunlight is AM1.5G. The sphere is far smaller than the wavelength, and a value for a range is a mean over photon energy.", "r²SCAN puts the filled d bands of Cu too high, so any transitions from them begin too low, in a true metal by some tenths of an eV.", "The lowest plasmon is taken as the first energy at which ε₁ rises through zero with an ε₂ under 2, or under 5 if that zero is sharp. The strongest peak of energy loss can lie far higher. Over 8 eV ε₁ often grazes zero, so the plasmon can be many eV wide, and another zero could have counted. Its energy hasn't been tested against measurement."], "values": {"unscreened_plasma_energy_of_free_electrons_eV": 5.39, "least_unscreened_plasma_energy_over_polarisations_eV": 4.62, "polarisation_of_plasmon_and_onset": "in the direction in which the crystal conducts best", "lowest_plasmon_eV": 15.2, "interband_onset_eV": null, "reflectance_percent": {"450 nm": 50, "550 nm": 51, "633 nm": 53, "650 nm": 55}, "permittivity_at_633_nm": {"ε1": -4.1, "ε2": 12}, "interband_ε2": {"0.5 eV": 89, "0.75 eV": 50, "1 eV": 32, "1.25 eV": 22, "1.5 eV": 15, "2 eV": 12, "3 eV": 9.5, "5 eV": 6.8}, "plasmonic_quality_−ε1/ε2_at_633_nm": 0.33, "colour_CIELAB": {"L*": 77, "a*": 0, "b*": 2, "C*": 2}, "sunlight_absorbed_by_an_opaque_piece_percent": 36, "daylight_through_a_10_nm_film_percent": 32, "width_of_hyperbolic_range_eV": 0.0, "absorption_of_a_small_sphere_in_water_um2_per_um3": {"400 to 700 nm": 22, "700 to 1350 nm": 5.4}, "mean_interband_ε2_from_800_to_2500_nm": 37}, "structure": {"cell": {"a": 8.526, "b": 4.031, "c": 8.279, "beta": 105.85}, "sites": [["Pd", "4i", 0.015, 0, 0.3331], ["Pd", "4i", 0.3436, 0, 0.1025], ["Cu", "2a", 0, 0, 0], ["Cu", "4i", 0.347, 0, 0.4489], ["Sb", "4i", 0.3147, 0, 0.7642]], "relaxed_in": "r²SCAN", "starting_structure": "a calculated one from the Alexandria database"}, "ground_state": {"method": "r²SCAN", "program": "dft", "energy_above_hull_meV_per_atom": 64, "magnetic_order": "none"}, "notes_on_the_results": {"notes": ["The free electrons' plasma energy is 5.39 eV (6.4 at 16° from a, 5.0 along b and 4.6 at 32° from c). The plasmon is given for light polarised in the direction in which the crystal conducts best. That polarisation's ε₁ first rises through zero at 6.16 eV, but with an ε₂ of 5.1 that is too damped to count as a plasmon. The lowest zero that is sharp, or has little loss, is the plasmon at 15.20 eV.", "For light polarised in the direction in which the crystal conducts best, the ε₂ of the transitions between bands is already over 1 at 0.3 eV, the lowest energy that is looked at, so no onset is given. A clear window, in which it stays under 1 just above the plasmon, is looked for only where the plasmon lies under 5 eV.", "At 633 nm, by axis, ε is −7.3 + 13i at 24° from a, −3.7 + 13i at 39° from c and −1.2 + 11i along b. Depending on the polarisation, the reflectance runs from 47 to 61%, a contrast of 14 points.", "The absorption of a small sphere of it in water has no strong, clear peak between 0.5 and 5 eV, but rises to 62 μm² per μm³ by 5 eV. The sphere's plasmon needs ε₁ near −3.5 and a small ε₂.", "From 3.24 eV to 6.26 eV, ε₁ is negative for one polarisation and positive for another, and that is the widest of several such stretches. But to count as hyperbolic it has to be larger in size than ε₂ in both, and no such range is 0.05 eV wide. Within that stretch it comes nearest at 5.08 eV, where ε is −1.4 + 6.4i at 9° from a and 0.94 + 6.9i along b."]}, "run_times": {"this_property": ["r²SCAN single point with independent-particle optics (9 atoms, 540 k-points, 270-point k-mesh for the optics, 143 bands, k·p interpolation between the k-points): 61 s on 16 vCPUs (AMD EPYC)."]}}